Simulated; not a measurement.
{"formula": "NbWZn4", "space_group": "F-43m", "property": "orbital make-up of the electronic states", "method": {"name": "r²SCAN, with Löwdin's projections of the states", "program": "our DFT code", "known_error": "In our tests on 61 crystals, our DFT code and VASP agreed within 0.05 eV on a centre and 1 point on a share nine times in ten, but another choice of orbitals often changes a share by 10 to 60% of itself, and typically moves a centre by 0.1 eV, or by 0.3 for an early metal's d and 0.7 for a metal's p."}, "notes": ["Our DFT code projects the states on free atoms' orbitals, made orthogonal by Löwdin's method, and our own script averages over energy, so counts and shares are approximate.", "A shell's centre is the mean energy of the middle 80% of its filled states, over all its element's atoms, and its marks are the means around their 10% and 90% points. Its count includes its share of the bonds, so a formally empty shell has one too.", "In our tests against measurement (in arXiv:1505.05245 and arXiv:2007.11150), r²SCAN put the d states of Zn and Cd 1.6 to 3.2 eV too high.", "Energies are from the Fermi level, and states are counted down to −17 eV. A shell may have gaps between its marks, so its centre is a mean and needn't be a level. Weight in a distant band can pull a mark far out, and the centre too.", "Densities of states are of both spins, and are converged to about 5%, except beside narrow peaks and in dips. Those at the Fermi level are averaged over about 0.1 eV, so beside a steep edge they take in its tail.", "These states are calculated without spin–orbit coupling, which would split W 5d."], "caution": "Some of these results are doubtful; see the notes after them.", "values": {"filled_shells": {"Nb 4d": {"electrons_per_atom": 4.8, "centre_eV": -2.03, "lower_mark_eV": -5.9, "upper_mark_eV": -0.8}, "W 5d": {"electrons_per_atom": 5.5, "centre_eV": -1.81, "lower_mark_eV": -5.1, "upper_mark_eV": -0.6}, "Zn 3d": {"electrons_per_atom": 9.9, "centre_eV": -7.64, "lower_mark_eV": -8.4, "upper_mark_eV": -7.0}}, "states_at_the_fermi_level_per_eV_per_atom": 0.38, "mean_states_per_eV_per_atom_in_ranges_from_the_fermi_level": {"−1.5 to 0 eV": 0.71, "−0.3 to 0 eV": 0.38, "0 to 0.3 eV": 0.36, "0 to 1.5 eV": 0.29}, "shares_at_the_fermi_level_percent": {"W 5d": 29, "Nb 4d": 27, "Zn 3d": 3, "the rest": 40}, "states_at_the_fermi_level_per_eV_per_atom_of_its_element": {"Nb 4d": 0.63, "W 5d": 0.67, "Zn 3d": 0.017}}, "structure": {"cell": {"a": 6.97}, "sites": [["Nb", "4a", 0, 0, 0], ["W", "4c", 0.25, 0.25, 0.25], ["Zn", "16e", 0.6246, 0.6246, 0.6246]], "relaxed_in": "r²SCAN", "starting_structure": "a calculated one from the Alexandria database"}, "ground_state": {"method": "r²SCAN", "program": "our DFT code", "energy_above_hull_meV_per_atom": 49, "magnetic_order": "none"}, "notes_on_the_results": {"notes": ["Within 1.5 eV of the Fermi level the density of states, per eV and atom and averaged over about 0.1 eV, is highest (1.51) at −1.05 eV. It stays above half of that from −1.68 to −0.93 eV, which reaches beyond those 1.5 eV. Within 1.5 eV of the Fermi level it is lowest (0.14) at +0.55 eV.", "The rest of the states lies in shells that aren't named, such as most elements' outer s, or in no orbital, as between the atoms. At the Fermi level it is so large that the named shells are a poor description. Most metals' empty p shells aren't projected on, so their neighbours' counts and shares take in part of that weight."]}, "run_times": {"this_property": ["Our DFT code, r²SCAN single point with density of states (6 atoms, 9×9×9 k-mesh, 16×16×16 k-mesh for the density of states): 39 s on 4 vCPUs (Intel Xeon)."]}}